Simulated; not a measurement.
{"series": "Selective deposition: each inhibitor on bare Cu(100)", "what_changes": "the inhibitor", "about": "These values are gathered from the members' own records, and the series may have further members that aren't given here. A pair of members is compared in the methods that have both. The methods disagree on it if two put it in opposite orders, each by more than any stated margin, and it's otherwise too close to tell if one is within that margin. Signs are counted likewise. A percentage is null where the mean size is within the margin. Agreement between methods doesn't show that they're right.", "quantities": [{"quantity": "the whole molecule's adsorption energy, in eV", "methods_and_checks": ["Plane-wave PAW DFT on slabs in the DFT code. Learned potentials proposed the structures, r²SCAN+rVV10 converged them, and any other method is a single point on those. Energies have no zero-point terms. The fastest of the searched reactions is taken for each member, by transition-state theory at 250 °C and 10 Pa, so its sort can change along the series. No rate can exceed the gas's collisions with a site. A star marks what is bound to the surface, and an amorphous face is one small patch, whose sites may not be typical. A product can fall back until its by-product leaves, or until a further step uses it up, which is assumed to take a second. An H atom that splits off an arriving molecule on a metal is assumed not to return. This method's transition states missed our check against measurements: r²SCAN+rVV10 put 18 of 19, mostly of small molecules on silicon and metals, lower against the gas than experiments do, and was off by 0.38 eV on average (76% of their mean size, or 3.7 decades in a rate at 250 °C), and rev-vdW-DF2 by 0.30 eV (59%). A second check judged r²SCAN+rVV10's mean errors by pass marks that we fixed beforehand. Its measurements are mostly of small molecules, and its desorptions mostly of weakly bound ones, near 200 K. The 55 free-energy barriers to desorption from metals were 22% off, mostly too high, which passes, but is no better than guessing one value for all (rev-vdW-DF2 was 30% off, mostly too low, and misses). Without Au and Ag r²SCAN+rVV10's error is 32%, which would miss. The 31 on bare oxides and graphite were 18% off, which passes (rev-vdW-DF2 was 29% off, and misses). The 20 prefactors of desorption were 1.5 decades off, mostly too high, which only just passes, but is no better than guessing one value for all. The 16 free-energy barriers to a first reaction on metals were 26% off, mostly too low, which misses (rev-vdW-DF2 was 26% off, mostly too low, and misses). The 14 free-energy barriers to a layer's decomposition on metals were 51% off, mostly too high, which misses, and is no better than guessing one value for all (rev-vdW-DF2 was 50% off, and misses). The worst was four times too high, in a perfect layer that left its fragments no free site, and 3 more layers gave no value. The 10 chances that a precursor reacts at a collision were 4.2 decades off, too high in 8, which misses, and is no better than guessing one value for all (rev-vdW-DF2 was 4.0 decades off, too high in 8, and misses). About half of those references are our estimates from the dose that saturates a face, whereas the calculation is for its best site. The 12 chances that H₂ or CH₄ reacts at a collision with a metal were 1.6 decades off, too high in 12, which passes (rev-vdW-DF2 was 1.0 decades off, too high in 10, and passes). The 43 full layers' densities were 27% off, which misses. On metals the outcome was right for 42 of 43 molecules that react on heating, and 18 of 27 that leave whole, which misses. Another 5 of its slowest cases hadn't ended. No rate was checked for a precursor of Mo, Ru or Hf, on a native oxide, or for any precursor on a layer. These are calculated steps on ideal slabs, and no forecast of whether or where a film grows, even where the methods agree. A rule that we built on such steps called 22 of 50 published cases of selective deposition rightly (44%), where always saying “no selectivity” gets 25."], "members": [{"member": "BuSH [butanethiol]", "r²SCAN+rVV10": -1.25, "rev-vdW-DF2": -0.99, "optB88-vdW": -1.08}, {"member": "SiMe₃(NMe₂) [(dimethylamino)trimethylsilane]", "r²SCAN+rVV10": -1.08, "rev-vdW-DF2": -0.77, "optB88-vdW": -0.9}, {"member": "aniline", "r²SCAN+rVV10": -1.43, "rev-vdW-DF2": -0.93, "optB88-vdW": -0.91}], "agreement": {"margin": 0.03, "all methods": {"on_each_member's_sign": {"agree": 3, "disagree": 0}, "on_each_pair's_order": {"agree": 1, "disagree": 1, "too_close_to_tell": 1}}, "rev-vdW-DF2 against r²SCAN+rVV10": {"on_each_member's_sign": {"agree": 3, "disagree": 0}, "on_each_pair's_order": {"agree": 2, "disagree": 1}, "mean_difference": 0.357, "mean_absolute_difference_as_percent_of_the_mean_size": 28.5, "mean_absolute_difference_in_changes_between_members_as_percent_of_their_mean_size": 68.6}, "optB88-vdW against r²SCAN+rVV10": {"on_each_member's_sign": {"agree": 3, "disagree": 0}, "on_each_pair's_order": {"agree": 1, "disagree": 1, "too_close_to_tell": 1}, "mean_difference": 0.29, "mean_absolute_difference_as_percent_of_the_mean_size": 23.1, "mean_absolute_difference_in_changes_between_members_as_percent_of_their_mean_size": 100.0}}}, {"quantity": "the energy of the fastest reaction's top, from the reactants, in eV", "methods_and_checks": ["Plane-wave PAW DFT on slabs in the DFT code. Learned potentials proposed the structures, r²SCAN+rVV10 converged them, and any other method is a single point on those. Energies have no zero-point terms. The fastest of the searched reactions is taken for each member, by transition-state theory at 250 °C and 10 Pa, so its sort can change along the series. No rate can exceed the gas's collisions with a site. A star marks what is bound to the surface, and an amorphous face is one small patch, whose sites may not be typical. A product can fall back until its by-product leaves, or until a further step uses it up, which is assumed to take a second. An H atom that splits off an arriving molecule on a metal is assumed not to return. This method's transition states missed our check against measurements: r²SCAN+rVV10 put 18 of 19, mostly of small molecules on silicon and metals, lower against the gas than experiments do, and was off by 0.38 eV on average (76% of their mean size, or 3.7 decades in a rate at 250 °C), and rev-vdW-DF2 by 0.30 eV (59%). A second check judged r²SCAN+rVV10's mean errors by pass marks that we fixed beforehand. Its measurements are mostly of small molecules, and its desorptions mostly of weakly bound ones, near 200 K. The 55 free-energy barriers to desorption from metals were 22% off, mostly too high, which passes, but is no better than guessing one value for all (rev-vdW-DF2 was 30% off, mostly too low, and misses). Without Au and Ag r²SCAN+rVV10's error is 32%, which would miss. The 31 on bare oxides and graphite were 18% off, which passes (rev-vdW-DF2 was 29% off, and misses). The 20 prefactors of desorption were 1.5 decades off, mostly too high, which only just passes, but is no better than guessing one value for all. The 16 free-energy barriers to a first reaction on metals were 26% off, mostly too low, which misses (rev-vdW-DF2 was 26% off, mostly too low, and misses). The 14 free-energy barriers to a layer's decomposition on metals were 51% off, mostly too high, which misses, and is no better than guessing one value for all (rev-vdW-DF2 was 50% off, and misses). The worst was four times too high, in a perfect layer that left its fragments no free site, and 3 more layers gave no value. The 10 chances that a precursor reacts at a collision were 4.2 decades off, too high in 8, which misses, and is no better than guessing one value for all (rev-vdW-DF2 was 4.0 decades off, too high in 8, and misses). About half of those references are our estimates from the dose that saturates a face, whereas the calculation is for its best site. The 12 chances that H₂ or CH₄ reacts at a collision with a metal were 1.6 decades off, too high in 12, which passes (rev-vdW-DF2 was 1.0 decades off, too high in 10, and passes). The 43 full layers' densities were 27% off, which misses. On metals the outcome was right for 42 of 43 molecules that react on heating, and 18 of 27 that leave whole, which misses. Another 5 of its slowest cases hadn't ended. No rate was checked for a precursor of Mo, Ru or Hf, on a native oxide, or for any precursor on a layer. These are calculated steps on ideal slabs, and no forecast of whether or where a film grows, even where the methods agree. A rule that we built on such steps called 22 of 50 published cases of selective deposition rightly (44%), where always saying “no selectivity” gets 25."], "members": [{"member": "BuSH [butanethiol]", "note": "BuSH → SBu* + H*, by S–H scission.", "r²SCAN+rVV10": -0.92, "rev-vdW-DF2": -0.59, "optB88-vdW": -0.6}, {"member": "SiMe₃(NMe₂) [(dimethylamino)trimethylsilane]", "note": "SiMe₃(NMe₂) → C₅H₁₄NSi* + H*, by C–H scission.", "r²SCAN+rVV10": 0.06, "rev-vdW-DF2": 0.46, "optB88-vdW": 0.44}, {"member": "aniline", "note": "aniline → NHPh* + H*, by N–H scission.", "r²SCAN+rVV10": -0.23, "rev-vdW-DF2": 0.25, "optB88-vdW": 0.3}], "agreement": {"margin": 0.03, "all methods": {"on_each_member's_sign": {"agree": 2, "disagree": 1}, "on_each_pair's_order": {"agree": 3, "disagree": 0}}, "rev-vdW-DF2 against r²SCAN+rVV10": {"on_each_member's_sign": {"agree": 2, "disagree": 1}, "on_each_pair's_order": {"agree": 3, "disagree": 0}, "mean_difference": 0.403, "mean_absolute_difference_as_percent_of_the_mean_size": 100.0, "mean_absolute_difference_in_changes_between_members_as_percent_of_their_mean_size": 15.3}, "optB88-vdW against r²SCAN+rVV10": {"on_each_member's_sign": {"agree": 2, "disagree": 1}, "on_each_pair's_order": {"agree": 3, "disagree": 0}, "mean_difference": 0.41, "mean_absolute_difference_as_percent_of_the_mean_size": 101.7, "mean_absolute_difference_in_changes_between_members_as_percent_of_their_mean_size": 21.4}}}, {"quantity": "the fastest reaction's barrier from the bound molecule, in eV", "methods_and_checks": ["Plane-wave PAW DFT on slabs in the DFT code. Learned potentials proposed the structures, r²SCAN+rVV10 converged them, and any other method is a single point on those. Energies have no zero-point terms. The fastest of the searched reactions is taken for each member, by transition-state theory at 250 °C and 10 Pa, so its sort can change along the series. No rate can exceed the gas's collisions with a site. A star marks what is bound to the surface, and an amorphous face is one small patch, whose sites may not be typical. A product can fall back until its by-product leaves, or until a further step uses it up, which is assumed to take a second. An H atom that splits off an arriving molecule on a metal is assumed not to return. This method's transition states missed our check against measurements: r²SCAN+rVV10 put 18 of 19, mostly of small molecules on silicon and metals, lower against the gas than experiments do, and was off by 0.38 eV on average (76% of their mean size, or 3.7 decades in a rate at 250 °C), and rev-vdW-DF2 by 0.30 eV (59%). A second check judged r²SCAN+rVV10's mean errors by pass marks that we fixed beforehand. Its measurements are mostly of small molecules, and its desorptions mostly of weakly bound ones, near 200 K. The 55 free-energy barriers to desorption from metals were 22% off, mostly too high, which passes, but is no better than guessing one value for all (rev-vdW-DF2 was 30% off, mostly too low, and misses). Without Au and Ag r²SCAN+rVV10's error is 32%, which would miss. The 31 on bare oxides and graphite were 18% off, which passes (rev-vdW-DF2 was 29% off, and misses). The 20 prefactors of desorption were 1.5 decades off, mostly too high, which only just passes, but is no better than guessing one value for all. The 16 free-energy barriers to a first reaction on metals were 26% off, mostly too low, which misses (rev-vdW-DF2 was 26% off, mostly too low, and misses). The 14 free-energy barriers to a layer's decomposition on metals were 51% off, mostly too high, which misses, and is no better than guessing one value for all (rev-vdW-DF2 was 50% off, and misses). The worst was four times too high, in a perfect layer that left its fragments no free site, and 3 more layers gave no value. The 10 chances that a precursor reacts at a collision were 4.2 decades off, too high in 8, which misses, and is no better than guessing one value for all (rev-vdW-DF2 was 4.0 decades off, too high in 8, and misses). About half of those references are our estimates from the dose that saturates a face, whereas the calculation is for its best site. The 12 chances that H₂ or CH₄ reacts at a collision with a metal were 1.6 decades off, too high in 12, which passes (rev-vdW-DF2 was 1.0 decades off, too high in 10, and passes). The 43 full layers' densities were 27% off, which misses. On metals the outcome was right for 42 of 43 molecules that react on heating, and 18 of 27 that leave whole, which misses. Another 5 of its slowest cases hadn't ended. No rate was checked for a precursor of Mo, Ru or Hf, on a native oxide, or for any precursor on a layer. These are calculated steps on ideal slabs, and no forecast of whether or where a film grows, even where the methods agree. A rule that we built on such steps called 22 of 50 published cases of selective deposition rightly (44%), where always saying “no selectivity” gets 25."], "members": [{"member": "BuSH [butanethiol]", "note": "BuSH → SBu* + H*, by S–H scission.", "r²SCAN+rVV10": 0.33, "rev-vdW-DF2": 0.41, "optB88-vdW": 0.48}, {"member": "SiMe₃(NMe₂) [(dimethylamino)trimethylsilane]", "note": "SiMe₃(NMe₂) → C₅H₁₄NSi* + H*, by C–H scission.", "r²SCAN+rVV10": 1.14, "rev-vdW-DF2": 1.23, "optB88-vdW": 1.34}, {"member": "aniline", "note": "aniline → NHPh* + H*, by N–H scission.", "r²SCAN+rVV10": 1.2, "rev-vdW-DF2": 1.18, "optB88-vdW": 1.21}], "agreement": {"margin": 0.03, "all methods": {"on_each_member's_sign": {"agree": 3, "disagree": 0}, "on_each_pair's_order": {"agree": 2, "disagree": 1}}, "rev-vdW-DF2 against r²SCAN+rVV10": {"on_each_member's_sign": {"agree": 3, "disagree": 0}, "on_each_pair's_order": {"agree": 2, "disagree": 1}, "mean_difference": 0.05, "mean_absolute_difference_as_percent_of_the_mean_size": 7.1, "mean_absolute_difference_in_changes_between_members_as_percent_of_their_mean_size": 12.6}, "optB88-vdW against r²SCAN+rVV10": {"on_each_member's_sign": {"agree": 3, "disagree": 0}, "on_each_pair's_order": {"agree": 2, "disagree": 1}, "mean_difference": 0.12, "mean_absolute_difference_as_percent_of_the_mean_size": 13.5, "mean_absolute_difference_in_changes_between_members_as_percent_of_their_mean_size": 21.8}}}, {"quantity": "the fastest reaction's effective free-energy barrier G at 250 °C and 10 Pa, in eV, such that its rate for a site is (kT/h) exp(−G/kT)", "methods_and_checks": ["Plane-wave PAW DFT on slabs in the DFT code. Learned potentials proposed the structures, r²SCAN+rVV10 converged them, and any other method is a single point on those. Energies have no zero-point terms. The fastest of the searched reactions is taken for each member, by transition-state theory at 250 °C and 10 Pa, so its sort can change along the series. No rate can exceed the gas's collisions with a site. A star marks what is bound to the surface, and an amorphous face is one small patch, whose sites may not be typical. A product can fall back until its by-product leaves, or until a further step uses it up, which is assumed to take a second. An H atom that splits off an arriving molecule on a metal is assumed not to return. This method's transition states missed our check against measurements: r²SCAN+rVV10 put 18 of 19, mostly of small molecules on silicon and metals, lower against the gas than experiments do, and was off by 0.38 eV on average (76% of their mean size, or 3.7 decades in a rate at 250 °C), and rev-vdW-DF2 by 0.30 eV (59%). A second check judged r²SCAN+rVV10's mean errors by pass marks that we fixed beforehand. Its measurements are mostly of small molecules, and its desorptions mostly of weakly bound ones, near 200 K. The 55 free-energy barriers to desorption from metals were 22% off, mostly too high, which passes, but is no better than guessing one value for all (rev-vdW-DF2 was 30% off, mostly too low, and misses). Without Au and Ag r²SCAN+rVV10's error is 32%, which would miss. The 31 on bare oxides and graphite were 18% off, which passes (rev-vdW-DF2 was 29% off, and misses). The 20 prefactors of desorption were 1.5 decades off, mostly too high, which only just passes, but is no better than guessing one value for all. The 16 free-energy barriers to a first reaction on metals were 26% off, mostly too low, which misses (rev-vdW-DF2 was 26% off, mostly too low, and misses). The 14 free-energy barriers to a layer's decomposition on metals were 51% off, mostly too high, which misses, and is no better than guessing one value for all (rev-vdW-DF2 was 50% off, and misses). The worst was four times too high, in a perfect layer that left its fragments no free site, and 3 more layers gave no value. The 10 chances that a precursor reacts at a collision were 4.2 decades off, too high in 8, which misses, and is no better than guessing one value for all (rev-vdW-DF2 was 4.0 decades off, too high in 8, and misses). About half of those references are our estimates from the dose that saturates a face, whereas the calculation is for its best site. The 12 chances that H₂ or CH₄ reacts at a collision with a metal were 1.6 decades off, too high in 12, which passes (rev-vdW-DF2 was 1.0 decades off, too high in 10, and passes). The 43 full layers' densities were 27% off, which misses. On metals the outcome was right for 42 of 43 molecules that react on heating, and 18 of 27 that leave whole, which misses. Another 5 of its slowest cases hadn't ended. No rate was checked for a precursor of Mo, Ru or Hf, on a native oxide, or for any precursor on a layer. These are calculated steps on ideal slabs, and no forecast of whether or where a film grows, even where the methods agree. A rule that we built on such steps called 22 of 50 published cases of selective deposition rightly (44%), where always saying “no selectivity” gets 25."], "members": [{"member": "BuSH [butanethiol]", "note": "BuSH → SBu* + H*, by S–H scission. In r²SCAN+rVV10 that rate is 10^4.4 s⁻¹.", "r²SCAN+rVV10": 0.9, "rev-vdW-DF2": 0.9, "optB88-vdW": 0.9}, {"member": "SiMe₃(NMe₂) [(dimethylamino)trimethylsilane]", "note": "SiMe₃(NMe₂) → C₅H₁₄NSi* + H*, by C–H scission. In r²SCAN+rVV10 that rate is 10^-1.2 s⁻¹. By r²SCAN+rVV10 at 250 °C its H could return within a second, so its rate holds only if that H is carried off.", "r²SCAN+rVV10": 1.48, "rev-vdW-DF2": 1.88, "optB88-vdW": 1.85}, {"member": "aniline", "note": "aniline → NHPh* + H*, by N–H scission. In r²SCAN+rVV10 that rate is 10^2.9 s⁻¹. By r²SCAN+rVV10 at 250 °C its H could return within a second, so its rate holds only if that H is carried off.", "r²SCAN+rVV10": 1.05, "rev-vdW-DF2": 1.5, "optB88-vdW": 1.55}], "agreement": {"margin": 0.05, "all methods": {"on_each_member's_sign": {"agree": 3, "disagree": 0}, "on_each_pair's_order": {"agree": 3, "disagree": 0}}, "rev-vdW-DF2 against r²SCAN+rVV10": {"on_each_member's_sign": {"agree": 3, "disagree": 0}, "on_each_pair's_order": {"agree": 3, "disagree": 0}, "mean_difference": 0.283, "mean_absolute_difference_as_percent_of_the_mean_size": 24.8, "mean_absolute_difference_in_changes_between_members_as_percent_of_their_mean_size": 77.6}, "optB88-vdW against r²SCAN+rVV10": {"on_each_member's_sign": {"agree": 3, "disagree": 0}, "on_each_pair's_order": {"agree": 3, "disagree": 0}, "mean_difference": 0.29, "mean_absolute_difference_as_percent_of_the_mean_size": 25.4, "mean_absolute_difference_in_changes_between_members_as_percent_of_their_mean_size": 86.2}}}]}